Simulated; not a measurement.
{"formula": "Ce(IO3)4", "space_group": "P4_2/n", "property": "infrared spectrum", "method": {"name": "r²SCAN+rVV10, from the harmonic vibrations at Γ and the Born charges, with the response to a field in r²SCAN", "program": "dft", "known_error": "In our tests of r²SCAN on 200 measured infrared and Raman lines of 41 crystals, half of the frequencies were within 1.6% and nine in ten within 7%, soft ones worst, but no intensity was compared with a measurement."}, "notes": ["By symmetry, the optical modes are 12Ag + 13Bg + 13Eg, seen in Raman spectra alone; 12Au + 12Eu, seen in infrared spectra alone; and 12Bu, seen in neither.", "Only a few kinds of bond are examined in naming a mode's motion, so it may also stretch others.", "The lines are at their harmonic, transverse frequencies. Stability away from Γ wasn't calculated. Intensities are areas, averaged over directions and for a mole of the formula as it's written. A relative one has the largest as 100, and is null where symmetry forbids the line. Brackets give the direction of the field that is absorbed. Only the main shares of the kinetic energy are given.", "The values leave out spin–orbit coupling.", "The remaining notes are on the crystal's structure and ground state.", "The gap in r²SCAN+rVV10 is typically 20 to 30% too narrow, by our tests.", "With spin–orbit coupling a gap in r²SCAN+rVV10 is usually too narrow, so it needn't be nearer the real one than the gap without."], "caution": "Some of these results are doubtful; see the notes after them.", "values": {"infrared_active_lines": 24, "strongest_line_cm-1": 673, "its_intensity_km_per_mol": 3994, "total_intensity_km_per_mol": 13813, "highest_polar_longitudinal_frequency_cm-1": 830, "lines": [{"frequency_cm-1": 14, "symmetry": "Bg", "relative_intensity": null, "raman_active": true, "kinetic_energy": "I 63%, O 18%, Ce 18%", "motion": "shifts IO₃ groups"}, {"frequency_cm-1": 56, "symmetry": "Eg", "relative_intensity": null, "raman_active": true, "kinetic_energy": "I 44%, Ce 32%, O 25%", "motion": "shifts IO₃ groups"}, {"frequency_cm-1": 67, "symmetry": "Ag", "relative_intensity": null, "raman_active": true, "kinetic_energy": "I 76%, O 24%", "motion": "shifts IO₃ groups"}, {"frequency_cm-1": 68, "symmetry": "Eu (⊥ c)", "relative_intensity": 0, "raman_active": false, "kinetic_energy": "I 63%, O 32%", "motion": "shifts IO₃ groups"}, {"frequency_cm-1": 75, "symmetry": "Eg", "relative_intensity": null, "raman_active": true, "kinetic_energy": "I 68%, O 31%", "motion": "shifts IO₃ groups"}, {"frequency_cm-1": 80, "symmetry": "Bu", "relative_intensity": null, "raman_active": false, "kinetic_energy": "I 75%, O 25%", "motion": "shifts IO₃ groups"}, {"frequency_cm-1": 81, "symmetry": "Ag", "relative_intensity": null, "raman_active": true, "kinetic_energy": "I 72%, O 28%", "motion": "shifts IO₃ groups"}, {"frequency_cm-1": 87, "symmetry": "Eg", "relative_intensity": null, "raman_active": true, "kinetic_energy": "I 68%, O 32%", "motion": "shifts IO₃ groups"}, {"frequency_cm-1": 88, "symmetry": "Au (∥ c)", "relative_intensity": 0, "raman_active": false, "kinetic_energy": "I 66%, O 33%", "motion": "shifts IO₃ groups"}, {"frequency_cm-1": 94, "symmetry": "Bg", "relative_intensity": null, "raman_active": true, "kinetic_energy": "I 73%, O 27%", "motion": "shifts IO₃ groups"}, {"frequency_cm-1": 102, "symmetry": "Eu (⊥ c)", "relative_intensity": 1, "raman_active": false, "kinetic_energy": "I 52%, O 25%, Ce 24%", "motion": "shifts IO₃ groups"}, {"frequency_cm-1": 112, "symmetry": "Ag", "relative_intensity": null, "raman_active": true, "kinetic_energy": "O 73%, I 27%", "motion": "turns IO₃ groups"}, {"frequency_cm-1": 114, "symmetry": "Bu", "relative_intensity": null, "raman_active": false, "kinetic_energy": "I 77%, O 23%", "motion": "shifts IO₃ groups"}, {"frequency_cm-1": 121, "symmetry": "Bu", "relative_intensity": null, "raman_active": false, "kinetic_energy": "I 78%, O 22%", "motion": "shifts IO₃ groups"}, {"frequency_cm-1": 123, "symmetry": "Eg", "relative_intensity": null, "raman_active": true, "kinetic_energy": "O 86%", "motion": "turns IO₃ groups"}, {"frequency_cm-1": 131, "symmetry": "Eu (⊥ c)", "relative_intensity": 0, "raman_active": false, "kinetic_energy": "O 93%", "motion": "turns IO₃ groups"}, {"frequency_cm-1": 131, "symmetry": "Au (∥ c)", "relative_intensity": 1, "raman_active": false, "kinetic_energy": "I 76%, O 24%", "motion": "shifts IO₃ groups"}, {"frequency_cm-1": 141, "symmetry": "Bg", "relative_intensity": null, "raman_active": true, "kinetic_energy": "I 77%, O 22%", "motion": "shifts IO₃ groups"}, {"frequency_cm-1": 151, "symmetry": "Bu", "relative_intensity": null, "raman_active": false, "kinetic_energy": "O 96%", "motion": "turns IO₃ groups"}, {"frequency_cm-1": 160, "symmetry": "Au (∥ c)", "relative_intensity": 26, "raman_active": false, "kinetic_energy": "O 93%", "motion": "turns IO₃ groups"}, {"frequency_cm-1": 168, "symmetry": "Bg", "relative_intensity": null, "raman_active": true, "kinetic_energy": "Ce 59%, O 26%, I 15%"}, {"frequency_cm-1": 169, "symmetry": "Au (∥ c)", "relative_intensity": 14, "raman_active": false, "kinetic_energy": "Ce 72%, O 17%"}, {"frequency_cm-1": 170, "symmetry": "Bg", "relative_intensity": null, "raman_active": true, "kinetic_energy": "O 93%", "motion": "turns IO₃ groups"}, {"frequency_cm-1": 174, "symmetry": "Eg", "relative_intensity": null, "raman_active": true, "kinetic_energy": "O 51%, I 30%, Ce 19%"}, {"frequency_cm-1": 175, "symmetry": "Ag", "relative_intensity": null, "raman_active": true, "kinetic_energy": "I 54%, O 46%", "motion": "shifts IO₃ groups"}, {"frequency_cm-1": 177, "symmetry": "Eu (⊥ c)", "relative_intensity": 6, "raman_active": false, "kinetic_energy": "O 70%, I 29%", "motion": "turns IO₃ groups"}, {"frequency_cm-1": 184, "symmetry": "Eg", "relative_intensity": null, "raman_active": true, "kinetic_energy": "O 51%, Ce 41%"}, {"frequency_cm-1": 190, "symmetry": "Au (∥ c)", "relative_intensity": 2, "raman_active": false, "kinetic_energy": "O 80%, I 17%", "motion": "turns IO₃ groups"}, {"frequency_cm-1": 196, "symmetry": "Eu (⊥ c)", "relative_intensity": 4, "raman_active": false, "kinetic_energy": "Ce 36%, I 33%, O 31%"}, {"frequency_cm-1": 197, "symmetry": "Bg", "relative_intensity": null, "raman_active": true, "kinetic_energy": "O 80%, Ce 16%", "motion": "turns IO₃ groups"}, {"frequency_cm-1": 213, "symmetry": "Eu (⊥ c)", "relative_intensity": 10, "raman_active": false, "kinetic_energy": "O 84%", "motion": "turns IO₃ groups"}, {"frequency_cm-1": 215, "symmetry": "Ag", "relative_intensity": null, "raman_active": true, "kinetic_energy": "O 80%, I 20%", "motion": "turns IO₃ groups"}, {"frequency_cm-1": 217, "symmetry": "Bg", "relative_intensity": null, "raman_active": true, "kinetic_energy": "O 91%", "motion": "turns IO₃ groups"}, {"frequency_cm-1": 218, "symmetry": "Bu", "relative_intensity": null, "raman_active": false, "kinetic_energy": "O 88%", "motion": "turns IO₃ groups"}, {"frequency_cm-1": 219, "symmetry": "Eg", "relative_intensity": null, "raman_active": true, "kinetic_energy": "O 82%, I 17%", "motion": "turns IO₃ groups"}, {"frequency_cm-1": 252, "symmetry": "Au (∥ c)", "relative_intensity": 0, "raman_active": false, "kinetic_energy": "O 85%", "motion": "turns IO₃ groups"}, {"frequency_cm-1": 270, "symmetry": "Bu", "relative_intensity": null, "raman_active": false, "kinetic_energy": "O 99%", "motion": "turns IO₃ groups"}, {"frequency_cm-1": 284, "symmetry": "Ag", "relative_intensity": null, "raman_active": true, "kinetic_energy": "O 100%", "motion": "turns IO₃ groups"}, {"frequency_cm-1": 318, "symmetry": "Eu (⊥ c)", "relative_intensity": 16, "raman_active": false, "kinetic_energy": "O 91%", "motion": "bends IO₃ groups"}, {"frequency_cm-1": 321, "symmetry": "Bg", "relative_intensity": null, "raman_active": true, "kinetic_energy": "O 89%", "motion": "bends IO₃ groups"}, {"frequency_cm-1": 326, "symmetry": "Au (∥ c)", "relative_intensity": 0, "raman_active": false, "kinetic_energy": "O 92%", "motion": "bends IO₃ groups"}, {"frequency_cm-1": 326, "symmetry": "Eg", "relative_intensity": null, "raman_active": true, "kinetic_energy": "O 93%", "motion": "bends IO₃ groups"}, {"frequency_cm-1": 337, "symmetry": "Ag", "relative_intensity": null, "raman_active": true, "kinetic_energy": "O 95%", "motion": "bends IO₃ groups"}, {"frequency_cm-1": 339, "symmetry": "Bu", "relative_intensity": null, "raman_active": false, "kinetic_energy": "O 95%", "motion": "bends IO₃ groups"}, {"frequency_cm-1": 368, "symmetry": "Ag", "relative_intensity": null, "raman_active": true, "kinetic_energy": "O 89%", "motion": "bends IO₃ groups"}, {"frequency_cm-1": 368, "symmetry": "Eu (⊥ c)", "relative_intensity": 36, "raman_active": false, "kinetic_energy": "O 91%", "motion": "bends IO₃ groups"}, {"frequency_cm-1": 376, "symmetry": "Bu", "relative_intensity": null, "raman_active": false, "kinetic_energy": "O 87%", "motion": "bends IO₃ groups"}, {"frequency_cm-1": 381, "symmetry": "Eg", "relative_intensity": null, "raman_active": true, "kinetic_energy": "O 95%", "motion": "bends IO₃ groups"}, {"frequency_cm-1": 384, "symmetry": "Bg", "relative_intensity": null, "raman_active": true, "kinetic_energy": "O 94%", "motion": "bends IO₃ groups"}, {"frequency_cm-1": 391, "symmetry": "Au (∥ c)", "relative_intensity": 0, "raman_active": false, "kinetic_energy": "O 93%", "motion": "bends IO₃ groups"}, {"frequency_cm-1": 409, "symmetry": "Eu (⊥ c)", "relative_intensity": 8, "raman_active": false, "kinetic_energy": "O 88%", "motion": "bends IO₃ groups"}, {"frequency_cm-1": 413, "symmetry": "Ag", "relative_intensity": null, "raman_active": true, "kinetic_energy": "O 94%", "motion": "bends IO₃ groups"}, {"frequency_cm-1": 417, "symmetry": "Bu", "relative_intensity": null, "raman_active": false, "kinetic_energy": "O 93%", "motion": "bends IO₃ groups"}, {"frequency_cm-1": 421, "symmetry": "Au (∥ c)", "relative_intensity": 0, "raman_active": false, "kinetic_energy": "O 92%", "motion": "bends IO₃ groups"}, {"frequency_cm-1": 434, "symmetry": "Eg", "relative_intensity": null, "raman_active": true, "kinetic_energy": "O 84%", "motion": "bends IO₃ groups"}, {"frequency_cm-1": 435, "symmetry": "Bg", "relative_intensity": null, "raman_active": true, "kinetic_energy": "O 89%", "motion": "bends IO₃ groups"}, {"frequency_cm-1": 666, "symmetry": "Eu (⊥ c)", "relative_intensity": 14, "raman_active": false, "kinetic_energy": "O 90%", "motion": "stretches I–O antisymmetrically"}, {"frequency_cm-1": 667, "symmetry": "Eg", "relative_intensity": null, "raman_active": true, "kinetic_energy": "O 90%", "motion": "stretches I–O antisymmetrically"}, {"frequency_cm-1": 668, "symmetry": "Bg", "relative_intensity": null, "raman_active": true, "kinetic_energy": "O 89%", "motion": "stretches I–O antisymmetrically"}, {"frequency_cm-1": 673, "symmetry": "Au (∥ c)", "relative_intensity": 100, "raman_active": false, "kinetic_energy": "O 88%", "motion": "stretches I–O antisymmetrically"}, {"frequency_cm-1": 673, "symmetry": "Ag", "relative_intensity": null, "raman_active": true, "kinetic_energy": "O 90%", "motion": "stretches I–O antisymmetrically"}, {"frequency_cm-1": 674, "symmetry": "Bu", "relative_intensity": null, "raman_active": false, "kinetic_energy": "O 90%", "motion": "stretches I–O antisymmetrically"}, {"frequency_cm-1": 737, "symmetry": "Bg", "relative_intensity": null, "raman_active": true, "kinetic_energy": "O 90%", "motion": "stretches I–O antisymmetrically"}, {"frequency_cm-1": 738, "symmetry": "Eg", "relative_intensity": null, "raman_active": true, "kinetic_energy": "O 90%", "motion": "stretches I–O"}, {"frequency_cm-1": 743, "symmetry": "Eu (⊥ c)", "relative_intensity": 96, "raman_active": false, "kinetic_energy": "O 91%", "motion": "stretches I–O"}, {"frequency_cm-1": 785, "symmetry": "Au (∥ c)", "relative_intensity": 1, "raman_active": false, "kinetic_energy": "O 93%", "motion": "stretches I–O symmetrically"}, {"frequency_cm-1": 789, "symmetry": "Ag", "relative_intensity": null, "raman_active": true, "kinetic_energy": "O 91%", "motion": "stretches I–O"}, {"frequency_cm-1": 802, "symmetry": "Au (∥ c)", "relative_intensity": 0, "raman_active": false, "kinetic_energy": "O 88%", "motion": "stretches I–O antisymmetrically"}, {"frequency_cm-1": 808, "symmetry": "Bu", "relative_intensity": null, "raman_active": false, "kinetic_energy": "O 93%", "motion": "stretches I–O"}, {"frequency_cm-1": 808, "symmetry": "Ag", "relative_intensity": null, "raman_active": true, "kinetic_energy": "O 90%", "motion": "stretches I–O"}, {"frequency_cm-1": 814, "symmetry": "Bg", "relative_intensity": null, "raman_active": true, "kinetic_energy": "O 92%", "motion": "stretches I–O"}, {"frequency_cm-1": 814, "symmetry": "Eu (⊥ c)", "relative_intensity": 6, "raman_active": false, "kinetic_energy": "O 91%", "motion": "stretches I–O"}, {"frequency_cm-1": 817, "symmetry": "Eg", "relative_intensity": null, "raman_active": true, "kinetic_energy": "O 91%", "motion": "stretches I–O"}, {"frequency_cm-1": 827, "symmetry": "Bu", "relative_intensity": null, "raman_active": false, "kinetic_energy": "O 88%", "motion": "stretches I–O antisymmetrically"}]}, "structure": {"origin_choice": 2, "cell": {"a": 9.792, "c": 5.312}, "sites": [["Ce", "2a", 0.25, 0.25, 0.25], ["I", "8g", 0.0287, 0.7483, 0.2159], ["O", "8g", 0.055, 0.3357, 0.0486], ["O", "8g", 0.0926, 0.3255, 0.557], ["O", "8g", 0.1262, 0.8357, 0.7529]], "relaxed_in": "r²SCAN+rVV10", "starting_structure": "a measured one from the Crystallography Open Database"}, "ground_state": {"method": "r²SCAN+rVV10", "program": "dft", "energy_above_hull_meV_per_atom": 0, "magnetic_order": "none"}, "notes_on_the_results": {"notes": ["The second strongest line, at 743 cm⁻¹, is 96% as strong as the strongest, so a small error could make them change places.", "The Born charges, as means over directions and each element's atoms, are 6.29 for Ce, 4.26 for I and −1.95 for O. A line's dipole needn't follow from the mean Born charges, since their principal values run from 5.36 to 8.16 for Ce, from 2.79 to 5.36 for I and from −3.89 to −0.92 for O.", "The lowest vibration at Γ, at 14 cm⁻¹, is too near zero to tell whether the crystal would distort.", "The remaining notes are on the crystal's structure and ground state.", "The ground state's band edges weren't searched for again with spin–orbit coupling, so its gap with that may be too wide."]}, "run_times": {"this_property": ["r²SCAN+rVV10 finite-difference Γ-point phonons with their ground state (34 atoms, 45 k-points): 34 min on 16 vCPUs (Intel Xeon).", "r²SCAN DFPT permittivity and Born charges with their ground state (34 atoms, 45 k-points, 96-point k-mesh for the field's response in a reduced basis): 4.1 min on 16 vCPUs (AMD EPYC).", "Together these used 10 vCPU-hours."]}}